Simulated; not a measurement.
{"formula": "Ag3NpCl7", "space_group": "Cm", "property": "refractive index and optical absorption", "method": {"name": "r²SCAN+rVV10 by independent particles, moved to HSE06's gap, without excitons, local fields, phonons or spin–orbit coupling", "program": "dft", "known_error": "We have no test on magnets, and in our tests on 54 other crystals with direct gaps over 1.2 eV, it missed the refractive index measured below the gap by 3% on average."}, "notes": ["Spin–orbit coupling, which is left out, splits a partly filled f shell, and may change the gap and this spectrum markedly.", "The onsets share the error of HSE06's gap. We have no test on such magnets, and in our tests on four magnetic dioxides of actinides HSE06 missed the measured gap by 0.3 eV on average.", "Coordinates of k are in the reciprocal axes of the conventional cell.", "The remaining notes are on the crystal's structure and ground state.", "A partly filled 5f shell has several states in r²SCAN, and a calculation can end in one that is up to 0.1 eV per atom above the lowest, with another gap and another ranking of the magnetic orders.", "The ground state's moments on neptunium are the spins alone, without the orbital moments that spin–orbit coupling brings. The real moments on neptunium, and their order, may be quite different, or they may vanish.", "r²SCAN puts the filled 5f levels of neptunium too high and the empty ones too low, so the real gap may be much wider than r²SCAN's, as it was by 1.5 to 2 eV in our tests of three dioxides.", "r²SCAN+rVV10 can choose the wrong magnetic order, or give one to a crystal that really has none."], "caution": "Some of these results are doubtful; see the notes after them.", "values": {"refractive_index_at_long_wavelengths": 1.93, "electronic_permittivity": 3.72, "refractive_index_at_589_nm": 2.04, "refractive_index_at_589_nm_by_polarisation": {"at 62° from a": 2.0, "along b": 2.05, "at 16° from c": 2.06}, "birefringence_at_long_wavelengths": 0.036, "birefringence_at_589_nm": 0.062, "abbe_number": null, "onset_of_direct_absorption_at_1_per_μm_eV": 2.34, "onset_above_band_gap_eV": 0.11, "onset_of_direct_absorption_at_10_per_μm_eV": 4.18, "direct_absorption_at_589_nm_per_μm": 0, "efficiency_of_an_ideal_solar_cell_0.5_μm_thick_by_direct_absorption_percent": 14.7}, "structure": {"cell": {"a": 12.637, "b": 7.395, "c": 9.117, "beta": 135.59}, "sites": [["Ag", "2a", 0, 0, 0], ["Ag", "4b", 0.0474, 0.2959, 0.6432], ["Np", "2a", 0.5517, 0, 0.1485], ["Cl", "2a", 0.4461, 0, 0.7759], ["Cl", "2a", 0.6308, 0, 0.5127], ["Cl", "2a", 1.0082, 0, 0.733], ["Cl", "4b", 0.2404, 0.2438, 0.2689], ["Cl", "4b", 0.356, 0.2542, 1.0178]], "relaxed_in": "r²SCAN+rVV10", "starting_structure": "a calculated one from the Alexandria database"}, "ground_state": {"method": "r²SCAN+rVV10", "program": "dft", "energy_above_hull_meV_per_atom": 62, "magnetic_order": "ferromagnetic", "kind_of_order_is_decided_in_this_method": false}, "notes_on_the_results": {"notes": ["Every transition is moved up by 1.19 eV, which makes the least direct gap 2.27 eV, as in HSE06. The band gap in HSE06 is 2.23 eV, and without phonons nothing is absorbed between the two. The spectrum's run in the DFT code moved the transitions up by 1.20 eV, and our own script moved them from there to HSE06's direct gap, keeping their dipoles and finding the change in ε₁ by the Kramers–Kronig relation.", "The transition across r²SCAN+rVV10's least direct gap, at the zone-boundary point k = (0, 0, 0.5), is forbidden or nearly so: its Kane energy 2|p|²/m is under 0.01 eV. No transition at that point up to 3.0 eV higher has a mean Kane energy of 1 eV.", "Some polarisation reaches 1 per μm at 2.31 eV, and at 2.51 eV all of them do, a spread of 0.20 eV. The first polarisation lies at 5° from c and the last perpendicular to the bc plane, 86° apart.", "Up to 9 eV, the mean ε₂, smoothed by 0.1 eV, has peaks of 0.59 at 2.5 eV, 2.4 at 5.9 eV, 2.5 at 6.9 eV and 3.5 at 8.9 eV.", "The mean index doesn't rise from 656 nm to 486, where it is 2.00 and 1.97, so it has no Abbe number.", "The mean indices, the absorption, its onsets and the efficiency are from n and k averaged over the three principal polarisations, whose permittivities are the eigenvalues of the complex tensor. The electronic permittivity is the mean of those eigenvalues in the static limit, and so needn't be the mean index squared.", "Sunlight (AM1.5G) offers 10.0 mA/cm² above the band gap of 2.23 eV, of which a film 500 nm thick on a mirror, with no reflection at its front, absorbs 8.3. With only the radiative loss of a perfect absorber with that gap, a film's efficiency would be 14.7%. That is as uncertain as the absorption near the edge.", "The shift exceeds the gap that it corrects, so the strength of the absorption near the edge is uncertain. Where that absorption is strong, the index is uncertain too, even at long wavelengths. In a magnet one shift for all transitions is crude, and those within an ion's own shell, which colour many such crystals, are missing. With Np, spin–orbit coupling could lower the edge by anything from almost nothing to about 1.2 eV, and no value from this spectrum is corrected for that. If p, d or f levels of Np form a band edge, spin–orbit coupling mixes them, which can brighten a weak or forbidden transition, though not one that parity forbids, and can shrink the spread between polarisations. r²SCAN+rVV10 misplaces the f levels of Np, so the transitions from or to them are unreliable.", "The remaining notes are on the crystal's structure and ground state.", "The crystal's relaxation moved far from the starting structure.", "The magnetic order is undecided, since the lowest states are too close to rank with confidence.", "The gap depends on the order: in r²SCAN+rVV10 and on the same k-points, another state, with opposed spins and no net moment, has a gap that is 0.07 eV wider.", "Spin–orbit coupling's changes are from two runs, with it and without it. The run without it is a repeat with damped mixing, since a first one ended in another state. The run without it has the ground state's energy to within 3 meV per atom, and no repeat with it ended clearly lower, though a few starts can't rule out a lower state."]}, "run_times": {"this_property": ["HSE06 single point with band energies, 2 runs (11 atoms, 3×3×3 k-mesh, bands at 6 k-points, spin-polarised): 4.8 to 7.4 min each on 16 vCPUs (Intel Xeon).", "PBEsol+U single point, 3 runs (11 atoms, 2×2×2 k-mesh, spin-polarised): 16 to 90 s each on 4 vCPUs (Intel Xeon), summing to 2.4 min.", "PBEsol+U search for the lowest filling of the orbitals (11 atoms, 2×2×2 k-mesh, spin-polarised, light settings): 4.7 min on 4 vCPUs (Intel Xeon).", "r²SCAN+rVV10 single point with independent-particle optics, 2 runs (11 atoms, 144 k-points, spin-polarised): 2.7 min (1 k-point for the optics, 30 empty bands) and 16 min (66 empty bands, k·p interpolation between the k-points) on 16 vCPUs (Intel Xeon).", "Together these used 8.6 vCPU-hours.", "Of these, the runs added for an absorption spectrum (methods run: r²SCAN+rVV10) used 4.9 vCPU-hours.", "A calculation may also rest on runs that weren't added for it."]}}